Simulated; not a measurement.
{"formula": "MgHgZnF6", "space_group": "P-31c", "property": "spin–orbit splittings at the band edges", "method": {"name": "r²SCAN with spin–orbit coupling", "program": "dft", "known_error": "In our tests on 11 semiconductors with no atom heavier than tellurium, r²SCAN's split-off energies were typically 5% under the measured ones (in Carrier and Wei, arXiv:cond-mat/0403409), while its gaps are usually too narrow, and its spin splittings have had only one test against measurement (Sakano et al., arXiv:1205.3005)."}, "notes": ["The bands, and so the gap, were made self-consistent with spin–orbit coupling, with no atom moved.", "The crystal has an inversion, which with time reversal keeps every level twofold, so no band's spins are split.", "The remaining notes are on the crystal's structure and ground state.", "The gap of a halide in r²SCAN is typically 25 to 35% too narrow, by our tests."], "structure": {"cell": {"a": 5.272, "c": 9.667}, "sites": [["Mg", "2c", "1/3", "2/3", 0.25], ["Hg", "2b", 0, 0, 0], ["Zn", "2d", "2/3", "1/3", 0.25], ["F", "12i", 0.0061, 0.3625, 0.139]], "relaxed_in": "r²SCAN", "starting_structure": "a calculated one from the Alexandria database"}, "values": {"r²SCAN_gap_without_the_coupling_eV": 2.92, "r²SCAN_gap_with_the_coupling_eV": 2.85, "valence_top_at": "Γ", "conduction_bottom_at": "Γ", "valence_spin_splitting_meV": 0, "valence_spin_splitting_coefficient_α_eV_Å": 0, "conduction_spin_splitting_meV": 0, "conduction_spin_splitting_coefficient_α_eV_Å": 0}, "ground_state": {"method": "r²SCAN", "program": "dft", "energy_above_hull_meV_per_atom": 29, "magnetic_order": "none"}, "notes_on_the_results": {"notes": ["Without the coupling, neither edge is a threefold level that lies clear of the other bands, so no split-off energy is given."]}, "run_times": {"this_property": ["r²SCAN+SOC single point with band energies (18 atoms, 48 k-points, with a search for the band edges over many further k-points): 14 s on 16 vCPUs (AMD EPYC)."]}}